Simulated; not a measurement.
{"series": "X–H + H₂O → X–OH + H₂ (X is the site's own atom), at the dangling bond that H116 leaves in a stack of HfO₂/SiO₂ on Si(001), and in stacks of the same bonding, by the channel's share of Ge", "what_changes": "the channel's share of Ge", "about": "These values are gathered from the members' own records, and the series may have further members that aren't given here. A pair of members is compared in the methods that have both. The methods disagree on it if two put it in opposite orders, each by more than any stated margin, and it's otherwise too close to tell if one is within that margin. Signs are counted likewise. A percentage is null where the mean size is within the margin. Agreement between methods doesn't show that they're right.", "quantities": [{"quantity": "the barrier from the start, in eV", "methods_and_checks": ["Plane-wave PAW DFT, with waves that fade out about a cutoff of 510 eV and end at 561, the one k-point (¼, ¼, ¼) and 0.01 eV of Gaussian smearing. A learned potential proposed each route, and r²SCAN and HSE06 each relaxed its ends and its elastic band, unless a member's note says otherwise. The other hybrids are single points on HSE06's path, and the other functionals on r²SCAN's. Each member has its own lowest route, so the partner atoms can differ, as well as what the series changes. A route has a start and an end. Each is this route's own local minimum, with the reactants or the products side by side, and their lowest form can lie well under it. Against 10 measured activation energies of H₂'s reaction with dangling bonds and of the H's loss, with zero-point terms, HSE06 was 0.35 eV off on average (16% of their size). That missed our marks, but beat predicting no change between like cases. The others' mean misses were: HISS 0.36 eV (17%), r²SCAN 0.39 eV (18%). At the Si and Ge of a channel, its barriers counted from H₂ in the gas were on average 0.33 eV too low (21%), and its energies to free an H atom 0.48 eV too high (18%). Some of the measured barriers count from H₂ dissolved in the oxide, which could move that first error by 0.1 eV (6%) either way. Those are all in Si, SiGe, SiC or SiO₂, and no other material's, passivant's or step's energy was checked."], "members": [{"member": "0%: a dangling bond on Si, backed by three Si, with Si", "note": "In HSE06 and r²SCAN the program warned that an end may lie above its minimum, which would make the barrier from it too low. In HSE06 the path passes a well of at least 0.29 eV, so it is more than one step, and only one of its tops was climbed. In HSE06 the path dips at least 0.29 eV under its start on that side of the top, so the barrier from that dip is higher. In r²SCAN the path dips at least 0.14 eV under its start on that side of the top, so the barrier from that dip is higher. In r²SCAN another route's end, with the products placed otherwise, lies 0.20 eV under this one's, so the barrier from there is that much higher.", "HSE06": 1.65, "HISS": 1.82, "r²SCAN": 1.54, "r²SCAN+rVV10": 1.53, "RPBE": 1.48}, {"member": "25%: a dangling bond on Si, backed by two Ge and one Si, with Si₀.₇₅Ge₀.₂₅", "HSE06": 1.67, "HISS": 1.82, "r²SCAN": 1.56, "r²SCAN+rVV10": 1.54, "RPBE": 1.51}], "agreement": {"margin": 0.05, "all methods": {"on_each_member's_sign": {"agree": 2, "disagree": 0}, "on_each_pair's_order": {"agree": 0, "disagree": 0, "too_close_to_tell": 1}}, "HISS against HSE06": {"on_each_member's_sign": {"agree": 2, "disagree": 0}, "on_each_pair's_order": {"agree": 0, "disagree": 0, "too_close_to_tell": 1}, "mean_difference": 0.16, "mean_absolute_difference_as_percent_of_the_mean_size": 9.6, "mean_absolute_difference_in_changes_between_members_as_percent_of_their_mean_size": null}, "r²SCAN against HSE06": {"on_each_member's_sign": {"agree": 2, "disagree": 0}, "on_each_pair's_order": {"agree": 0, "disagree": 0, "too_close_to_tell": 1}, "mean_difference": -0.11, "mean_absolute_difference_as_percent_of_the_mean_size": 6.6, "mean_absolute_difference_in_changes_between_members_as_percent_of_their_mean_size": null}, "r²SCAN+rVV10 against HSE06": {"on_each_member's_sign": {"agree": 2, "disagree": 0}, "on_each_pair's_order": {"agree": 0, "disagree": 0, "too_close_to_tell": 1}, "mean_difference": -0.125, "mean_absolute_difference_as_percent_of_the_mean_size": 7.5, "mean_absolute_difference_in_changes_between_members_as_percent_of_their_mean_size": null}, "RPBE against HSE06": {"on_each_member's_sign": {"agree": 2, "disagree": 0}, "on_each_pair's_order": {"agree": 0, "disagree": 0, "too_close_to_tell": 1}, "mean_difference": -0.165, "mean_absolute_difference_as_percent_of_the_mean_size": 9.9, "mean_absolute_difference_in_changes_between_members_as_percent_of_their_mean_size": null}}}, {"quantity": "the reverse barrier, in eV", "methods_and_checks": ["Plane-wave PAW DFT, with waves that fade out about a cutoff of 510 eV and end at 561, the one k-point (¼, ¼, ¼) and 0.01 eV of Gaussian smearing. A learned potential proposed each route, and r²SCAN and HSE06 each relaxed its ends and its elastic band, unless a member's note says otherwise. The other hybrids are single points on HSE06's path, and the other functionals on r²SCAN's. Each member has its own lowest route, so the partner atoms can differ, as well as what the series changes. A route has a start and an end. Each is this route's own local minimum, with the reactants or the products side by side, and their lowest form can lie well under it. Against 10 measured activation energies of H₂'s reaction with dangling bonds and of the H's loss, with zero-point terms, HSE06 was 0.35 eV off on average (16% of their size). That missed our marks, but beat predicting no change between like cases. The others' mean misses were: HISS 0.36 eV (17%), r²SCAN 0.39 eV (18%). At the Si and Ge of a channel, its barriers counted from H₂ in the gas were on average 0.33 eV too low (21%), and its energies to free an H atom 0.48 eV too high (18%). Some of the measured barriers count from H₂ dissolved in the oxide, which could move that first error by 0.1 eV (6%) either way. Those are all in Si, SiGe, SiC or SiO₂, and no other material's, passivant's or step's energy was checked."], "members": [{"member": "0%: a dangling bond on Si, backed by three Si, with Si", "note": "In HSE06 and r²SCAN the program warned that an end may lie above its minimum, which would make the barrier from it too low. In HSE06 the path passes a well of at least 0.29 eV, so it is more than one step, and only one of its tops was climbed. In HSE06 the path dips at least 0.29 eV under its start on that side of the top, so the barrier from that dip is higher. In r²SCAN the path dips at least 0.14 eV under its start on that side of the top, so the barrier from that dip is higher. In r²SCAN another route's end, with the products placed otherwise, lies 0.20 eV under this one's, so the barrier from there is that much higher.", "HSE06": 1.71, "HISS": 1.9, "r²SCAN": 1.71, "r²SCAN+rVV10": 1.7, "RPBE": 1.55}, {"member": "25%: a dangling bond on Si, backed by two Ge and one Si, with Si₀.₇₅Ge₀.₂₅", "HSE06": 1.73, "HISS": 1.94, "r²SCAN": 1.72, "r²SCAN+rVV10": 1.71, "RPBE": 1.54}], "agreement": {"margin": 0.05, "all methods": {"on_each_member's_sign": {"agree": 2, "disagree": 0}, "on_each_pair's_order": {"agree": 0, "disagree": 0, "too_close_to_tell": 1}}, "HISS against HSE06": {"on_each_member's_sign": {"agree": 2, "disagree": 0}, "on_each_pair's_order": {"agree": 0, "disagree": 0, "too_close_to_tell": 1}, "mean_difference": 0.2, "mean_absolute_difference_as_percent_of_the_mean_size": 11.6, "mean_absolute_difference_in_changes_between_members_as_percent_of_their_mean_size": null}, "r²SCAN against HSE06": {"on_each_member's_sign": {"agree": 2, "disagree": 0}, "on_each_pair's_order": {"agree": 0, "disagree": 0, "too_close_to_tell": 1}, "mean_difference": -0.005, "mean_absolute_difference_as_percent_of_the_mean_size": 0.3, "mean_absolute_difference_in_changes_between_members_as_percent_of_their_mean_size": null}, "r²SCAN+rVV10 against HSE06": {"on_each_member's_sign": {"agree": 2, "disagree": 0}, "on_each_pair's_order": {"agree": 0, "disagree": 0, "too_close_to_tell": 1}, "mean_difference": -0.015, "mean_absolute_difference_as_percent_of_the_mean_size": 0.9, "mean_absolute_difference_in_changes_between_members_as_percent_of_their_mean_size": null}, "RPBE against HSE06": {"on_each_member's_sign": {"agree": 2, "disagree": 0}, "on_each_pair's_order": {"agree": 0, "disagree": 0, "too_close_to_tell": 1}, "mean_difference": -0.175, "mean_absolute_difference_as_percent_of_the_mean_size": 10.2, "mean_absolute_difference_in_changes_between_members_as_percent_of_their_mean_size": null}}}, {"quantity": "the reaction energy, in eV", "methods_and_checks": ["Plane-wave PAW DFT, with waves that fade out about a cutoff of 510 eV and end at 561, the one k-point (¼, ¼, ¼) and 0.01 eV of Gaussian smearing. A learned potential proposed each route, and r²SCAN and HSE06 each relaxed its ends and its elastic band, unless a member's note says otherwise. The other hybrids are single points on HSE06's path, and the other functionals on r²SCAN's. Each member has its own lowest route, so the partner atoms can differ, as well as what the series changes. A route has a start and an end. Each is this route's own local minimum, with the reactants or the products side by side, and their lowest form can lie well under it. Against 10 measured activation energies of H₂'s reaction with dangling bonds and of the H's loss, with zero-point terms, HSE06 was 0.35 eV off on average (16% of their size). That missed our marks, but beat predicting no change between like cases. The others' mean misses were: HISS 0.36 eV (17%), r²SCAN 0.39 eV (18%). At the Si and Ge of a channel, its barriers counted from H₂ in the gas were on average 0.33 eV too low (21%), and its energies to free an H atom 0.48 eV too high (18%). Some of the measured barriers count from H₂ dissolved in the oxide, which could move that first error by 0.1 eV (6%) either way. Those are all in Si, SiGe, SiC or SiO₂, and no other material's, passivant's or step's energy was checked."], "members": [{"member": "0%: a dangling bond on Si, backed by three Si, with Si", "note": "In HSE06 and r²SCAN the program warned that an end may lie above its minimum, which would make the barrier from it too low. In HSE06 the path passes a well of at least 0.29 eV, so it is more than one step, and only one of its tops was climbed. In HSE06 the path dips at least 0.29 eV under its start on that side of the top, so the barrier from that dip is higher. In r²SCAN the path dips at least 0.14 eV under its start on that side of the top, so the barrier from that dip is higher. In r²SCAN another route's end, with the products placed otherwise, lies 0.20 eV under this one's, so the barrier from there is that much higher.", "HSE06": -0.06, "HISS": -0.09, "r²SCAN": -0.16, "r²SCAN+rVV10": -0.17, "RPBE": -0.07}, {"member": "25%: a dangling bond on Si, backed by two Ge and one Si, with Si₀.₇₅Ge₀.₂₅", "HSE06": -0.06, "HISS": -0.12, "r²SCAN": -0.17, "r²SCAN+rVV10": -0.17, "RPBE": -0.03}], "agreement": {"margin": 0.05, "all methods": {"on_each_member's_sign": {"agree": 1, "disagree": 0, "too_close_to_tell": 1}, "on_each_pair's_order": {"agree": 0, "disagree": 0, "too_close_to_tell": 1}}, "HISS against HSE06": {"on_each_member's_sign": {"agree": 2, "disagree": 0}, "on_each_pair's_order": {"agree": 0, "disagree": 0, "too_close_to_tell": 1}, "mean_difference": -0.045, "mean_absolute_difference_as_percent_of_the_mean_size": 75.0, "mean_absolute_difference_in_changes_between_members_as_percent_of_their_mean_size": null}, "r²SCAN against HSE06": {"on_each_member's_sign": {"agree": 2, "disagree": 0}, "on_each_pair's_order": {"agree": 0, "disagree": 0, "too_close_to_tell": 1}, "mean_difference": -0.105, "mean_absolute_difference_as_percent_of_the_mean_size": 175.0, "mean_absolute_difference_in_changes_between_members_as_percent_of_their_mean_size": null}, "r²SCAN+rVV10 against HSE06": {"on_each_member's_sign": {"agree": 2, "disagree": 0}, "on_each_pair's_order": {"agree": 0, "disagree": 0, "too_close_to_tell": 1}, "mean_difference": -0.11, "mean_absolute_difference_as_percent_of_the_mean_size": 183.3, "mean_absolute_difference_in_changes_between_members_as_percent_of_their_mean_size": null}, "RPBE against HSE06": {"on_each_member's_sign": {"agree": 1, "disagree": 0, "too_close_to_tell": 1}, "on_each_pair's_order": {"agree": 0, "disagree": 0, "too_close_to_tell": 1}, "mean_difference": 0.01, "mean_absolute_difference_as_percent_of_the_mean_size": 33.3, "mean_absolute_difference_in_changes_between_members_as_percent_of_their_mean_size": null}}}, {"quantity": "the top's height over the separated reactants, with the site neutral, any molecule in the gas and any carrier at the band edge of the material that each member names, in eV", "methods_and_checks": ["Plane-wave PAW DFT, with waves that fade out about a cutoff of 510 eV and end at 561, the one k-point (¼, ¼, ¼) and 0.01 eV of Gaussian smearing. A learned potential proposed each route, and r²SCAN and HSE06 each relaxed its ends and its elastic band, unless a member's note says otherwise. The other hybrids are single points on HSE06's path, and the other functionals on r²SCAN's. Each member has its own lowest route, so the partner atoms can differ, as well as what the series changes. A route has a start and an end. Each is this route's own local minimum, with the reactants or the products side by side, and their lowest form can lie well under it. Against 10 measured activation energies of H₂'s reaction with dangling bonds and of the H's loss, with zero-point terms, HSE06 was 0.35 eV off on average (16% of their size). That missed our marks, but beat predicting no change between like cases. The others' mean misses were: HISS 0.36 eV (17%), r²SCAN 0.39 eV (18%). At the Si and Ge of a channel, its barriers counted from H₂ in the gas were on average 0.33 eV too low (21%), and its energies to free an H atom 0.48 eV too high (18%). Some of the measured barriers count from H₂ dissolved in the oxide, which could move that first error by 0.1 eV (6%) either way. Those are all in Si, SiGe, SiC or SiO₂, and no other material's, passivant's or step's energy was checked."], "members": [{"member": "0%: a dangling bond on Si, backed by three Si, with Si", "note": "In HSE06 and r²SCAN the program warned that an end may lie above its minimum, which would make the barrier from it too low. In HSE06 the path passes a well of at least 0.29 eV, so it is more than one step, and only one of its tops was climbed. In HSE06 the path dips at least 0.29 eV under its start on that side of the top, so the barrier from that dip is higher. In r²SCAN the path dips at least 0.14 eV under its start on that side of the top, so the barrier from that dip is higher. In r²SCAN another route's end, with the products placed otherwise, lies 0.20 eV under this one's, so the barrier from there is that much higher.", "HSE06": 2.08, "HISS": 2.2, "r²SCAN": 1.77, "r²SCAN+rVV10": 1.54, "RPBE": 2.38}, {"member": "25%: a dangling bond on Si, backed by two Ge and one Si, with Si₀.₇₅Ge₀.₂₅", "HSE06": 2.11, "HISS": 2.21, "r²SCAN": 1.79, "r²SCAN+rVV10": 1.56, "RPBE": 2.42}], "agreement": {"margin": 0.05, "all methods": {"on_each_member's_sign": {"agree": 2, "disagree": 0}, "on_each_pair's_order": {"agree": 0, "disagree": 0, "too_close_to_tell": 1}}, "HISS against HSE06": {"on_each_member's_sign": {"agree": 2, "disagree": 0}, "on_each_pair's_order": {"agree": 0, "disagree": 0, "too_close_to_tell": 1}, "mean_difference": 0.11, "mean_absolute_difference_as_percent_of_the_mean_size": 5.3, "mean_absolute_difference_in_changes_between_members_as_percent_of_their_mean_size": null}, "r²SCAN against HSE06": {"on_each_member's_sign": {"agree": 2, "disagree": 0}, "on_each_pair's_order": {"agree": 0, "disagree": 0, "too_close_to_tell": 1}, "mean_difference": -0.315, "mean_absolute_difference_as_percent_of_the_mean_size": 15.0, "mean_absolute_difference_in_changes_between_members_as_percent_of_their_mean_size": null}, "r²SCAN+rVV10 against HSE06": {"on_each_member's_sign": {"agree": 2, "disagree": 0}, "on_each_pair's_order": {"agree": 0, "disagree": 0, "too_close_to_tell": 1}, "mean_difference": -0.545, "mean_absolute_difference_as_percent_of_the_mean_size": 26.0, "mean_absolute_difference_in_changes_between_members_as_percent_of_their_mean_size": null}, "RPBE against HSE06": {"on_each_member's_sign": {"agree": 2, "disagree": 0}, "on_each_pair's_order": {"agree": 0, "disagree": 0, "too_close_to_tell": 1}, "mean_difference": 0.305, "mean_absolute_difference_as_percent_of_the_mean_size": 14.6, "mean_absolute_difference_in_changes_between_members_as_percent_of_their_mean_size": null}}}]}